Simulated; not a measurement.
{"formula": "RbCuHfSe2S", "space_group": "Cmcm", "property": "spin–orbit splittings at the band edges", "method": {"name": "r²SCAN with spin–orbit coupling", "program": "dft", "known_error": "In our tests on 11 semiconductors with no atom heavier than tellurium, r²SCAN's split-off energies were typically 5% under the measured ones (in Carrier and Wei, arXiv:cond-mat/0403409), while its gaps are usually too narrow, and its spin splittings have had only one test against measurement (Sakano et al., arXiv:1205.3005)."}, "notes": ["The bands, and so the gap, were made self-consistent with spin–orbit coupling, with no atom moved.", "The crystal has an inversion, which with time reversal keeps every level twofold, so no band's spins are split.", "The remaining notes are on the crystal's structure and ground state.", "r²SCAN puts Cu's and Ag's filled d levels too high, so such a compound's gap is typically 0.6 to 1.1 eV too narrow, and can close."], "values": {"r²SCAN_gap_without_the_coupling_eV": 0.77, "r²SCAN_gap_with_the_coupling_eV": 0.76, "valence_top_at": "Γ", "conduction_bottom_at": "Γ", "valence_spin_splitting_meV": 0, "valence_spin_splitting_coefficient_α_eV_Å": 0, "conduction_spin_splitting_meV": 0, "conduction_spin_splitting_coefficient_α_eV_Å": 0}, "structure": {"cell": {"a": 3.844, "b": 15.109, "c": 9.923}, "sites": [["Rb", "4c", 0, 0.2626, 0.25], ["Cu", "4c", 0, 0.5333, 0.25], ["Hf", "4a", 0, 0, 0], ["Se", "8f", 0, 0.3791, 0.5478], ["S", "4c", 0, 0.9472, 0.25]], "relaxed_in": "r²SCAN", "starting_structure": "a calculated one from the Open Quantum Materials Database"}, "ground_state": {"method": "r²SCAN", "program": "dft", "energy_above_hull_meV_per_atom": 0, "magnetic_order": "none"}, "notes_on_the_results": {"notes": ["Without the coupling, neither edge is a threefold level that lies clear of the other bands, so no split-off energy is given."]}, "run_times": {"this_property": ["r²SCAN+SOC single point with band energies (12 atoms, 81 k-points, with a search for the band edges over many further k-points): 12 s on 16 vCPUs (AMD EPYC)."]}}